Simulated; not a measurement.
{"formula": "AgCr2Se4", "space_group": "Fd-3m", "property": "Raman spectrum", "method": {"name": "harmonic modes at Γ, from force constants by displacements in r²SCAN", "program": "The DFT code, with our own scripts for the modes and their symmetries", "known_error": "In our tests on 8 metals, half of 23 measured Raman lines were met within 2.1%, but three were 13 to 15% off."}, "notes": ["Only a few kinds of bond are examined in naming a mode's motion, so it may also stretch others.", "The lines' areas aren't calculated.", "Scattering by magnons is left out.", "The k-points can move a metal's low modes far: in our tests a denser mesh raised one by half in one metal, and made a large imaginary one real in another.", "The remaining notes are on the crystal's structure and ground state.", "Without a U, r²SCAN can turn an insulating sulfide or selenide with moments into a metal, as r²SCAN did GaV₄S₈ in our tests, though most such metals had no gap in HSE06 either.", "r²SCAN can give a metal moments that are too large, or that the real one lacks, and can choose the wrong order."], "caution": "Some of these results are doubtful; see the notes after them.", "structure": {"origin_choice": 2, "cell": {"a": 10.673}, "sites": [["Ag", "8a", 0.125, 0.125, 0.125], ["Cr", "16d", 0.5, 0.5, 0.5], ["Se", "32e", 0.2634, 0.2634, 0.2634]], "relaxed_in": "r²SCAN", "starting_structure": "a calculated one, made by putting other elements into a structure from the Materials Project or the Crystallography Open Database and relaxing it with the learned potential PET-OMat"}, "values": {"lines_allowed_by_symmetry": 5, "strongest_line_cm-1": null, "strongest_line_percent_of_area": null, "strongest_line_efficiency_1e-9_per_cm_per_sr": null, "total_efficiency_1e-9_per_cm_per_sr": null, "lines": [{"frequency_cm-1": 81, "symmetry": "T2g", "kinetic_energy_and_motion": "Ag 82%, Se 18%"}, {"frequency_cm-1": 142, "symmetry": "Eg", "kinetic_energy_and_motion": "Se 100%"}, {"frequency_cm-1": 161, "symmetry": "T2g", "kinetic_energy_and_motion": "Se 96%"}, {"frequency_cm-1": 202, "symmetry": "T2g", "kinetic_energy_and_motion": "Se 86%; stretches Ag–Se"}, {"frequency_cm-1": 221, "symmetry": "A1g", "kinetic_energy_and_motion": "Se 100%; stretches Ag–Se"}], "optical_modes_by_where_symmetry_allows_them": {"Raman": "A1g + Eg + 3T2g", "infrared": "4T1u", "neither Raman nor infrared": "2A2u + 2Eu + T1g + 2T2u"}}, "ground_state": {"method": "r²SCAN", "program": "dft", "energy_above_hull_meV_per_atom": 0, "magnetic_order": "ferromagnetic"}, "notes_on_the_results": {"notes": ["In r²SCAN the crystal has no gap, so any laser would be in resonance.", "A separate calculation of its harmonic spectrum, by frozen waves, found no imaginary mode at its own wavevectors."]}, "run_times": {"this_property": ["r²SCAN finite-difference Γ-point phonons with their ground state (14 atoms, 7×7×7 k-mesh, spin-polarised): 13 min on 16 vCPUs (Intel Xeon)."]}}